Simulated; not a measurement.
{"formula": "CdZn2Se3", "space_group": "Cc", "property": "Seebeck coefficient against doping and temperature", "of": {"carriers": "holes"}, "method": {"name": "Boltzmann equation at a constant relaxation time, on HSE06's bands with spin–orbit coupling, as our own script fitted them to its levels and r²SCAN's", "program": "The DFT code and BoltzTraP2 26.3.1"}, "notes": ["BoltzTraP2 interpolated the bands from 203 k-points that symmetry leaves distinct, and misses further points near the edges by about 1 meV.", "Each mass is that of one parabolic band with as many holes and the same conductivity or Seebeck coefficient.", "The values without an axis are for grains of all orientations side by side. In so low a symmetry the axes are the conductivity's principal ones, which are found anew at each doping and temperature.", "While one sign of carrier conducts, the coefficient depends on how the relaxation time changes with energy, and not on its length. The second set of values has scattering in proportion to the density of states, which in doped crystals missed measurements by more, nearly always falling short, and sometimes had the wrong sign.", "Doping only moves the Fermi level in the static crystal's bands, which is crude at 10²¹ per cm³. Phonon drag and polarons are left out, and whether the crystal can be so doped or so heated isn't calculated.", "The remaining notes are on the crystal's structure and ground state.", "The gap in r²SCAN+rVV10 is typically 20 to 30% too narrow, by our tests."], "caution": "Some of these results are doubtful; see the notes after them.", "structure": {"cell": {"a": 7.084, "b": 12.316, "c": 7.061, "beta": 109.12}, "sites": [["Cd", "4a", 0, 0.0866, 0], ["Zn", "4a", 0.0004, 0.4169, 0.0027], ["Zn", "4a", 0.0014, 0.2546, 0.5036], ["Se", "4a", 0.1069, 0.4185, 0.37], ["Se", "4a", 0.1348, 0.2615, 0.8719], ["Se", "4a", 0.1373, 0.0938, 0.3931]], "relaxed_in": "r²SCAN+rVV10", "starting_structure": "a calculated one from the Alexandria database"}, "values": {"net_doping_per_cm3": [1e+18, 1e+19, 1e+20, 1e+21], "seebeck_coefficient_microvolt_per_K": {"300 K": [494, 299, 131, 45], "600 K": [600, 403, 217, 86], "900 K": [666, 468, 277, 120]}, "seebeck_coefficient_with_scattering_by_density_of_states_microvolt_per_K": {"300 K": [427, 236, 83, 17], "600 K": [529, 332, 151, 38], "900 K": [589, 392, 203, 61]}, "seebeck_coefficient_by_axis_microvolt_per_K": {"best conducting": {"300 K": [487, 294, 130, 46], "600 K": [597, 400, 215, 89], "900 K": [664, 466, 275, 124]}, "second": {"300 K": [496, 301, 132, 43], "600 K": [602, 405, 219, 84], "900 K": [669, 472, 279, 119]}, "third": {"300 K": [500, 304, 132, 46], "600 K": [602, 404, 217, 86], "900 K": [666, 468, 276, 117]}}, "conductivity_over_relaxation_time_1e18_per_ohm_m_s": {"300 K": [0.041, 0.41, 3.8, 32], "600 K": [0.037, 0.37, 3.6, 31], "900 K": [0.034, 0.34, 3.4, 30]}, "conductivity_over_relaxation_time_by_axis_1e18_per_ohm_m_s": {"best conducting": {"300 K": [0.044, 0.43, 3.9, 33], "600 K": [0.039, 0.38, 3.7, 32], "900 K": [0.035, 0.35, 3.4, 31]}, "second": {"300 K": [0.04, 0.4, 3.8, 31], "600 K": [0.037, 0.37, 3.6, 31], "900 K": [0.035, 0.35, 3.4, 30]}, "third": {"300 K": [0.039, 0.39, 3.7, 31], "600 K": [0.036, 0.36, 3.5, 30], "900 K": [0.033, 0.33, 3.3, 29]}}, "fermi_level_below_the_valence_band_top_eV": {"300 K": [-0.08, -0.02, 0.07, 0.28], "600 K": [-0.22, -0.1, 0.03, 0.27], "900 K": [-0.39, -0.21, -0.02, 0.25]}, "conductivity_mass_in_electron_masses": {"300 K": [0.69, 0.7, 0.74, 0.89], "600 K": [0.76, 0.76, 0.79, 0.9], "900 K": [0.82, 0.82, 0.84, 0.94]}, "seebeck_mass_in_electron_masses": {"300 K": [1.0, 1.0, 1.1, 1.5], "600 K": [1.1, 1.1, 1.2, 1.5], "900 K": [1.3, 1.3, 1.3, 1.5]}, "highest_power_factor_over_relaxation_time_1e10_W_per_m_K2_s": {"300 K": 6.6, "600 K": 23, "900 K": 44}, "doping_at_that_power_factor_per_cm3": {"300 K": 1e+20, "600 K": 1e+21, "900 K": 1e+21}, "seebeck_coefficient_at_that_power_factor_microvolt_per_K": {"300 K": 114, "600 K": 86, "900 K": 120}, "with_a_coefficient_of_at_least_100_microvolt_per_K": {"highest_power_factor_over_relaxation_time_1e10_W_per_m_K2_s": {"600 K": 23}, "doping_at_that_power_factor_per_cm3": {"600 K": 7e+20}, "seebeck_coefficient_at_that_power_factor_microvolt_per_K": {"600 K": 100}}, "gap_of_these_bands_eV": 1.94}, "ground_state": {"method": "r²SCAN+rVV10", "program": "dft", "energy_above_hull_meV_per_atom": 7, "magnetic_order": "none"}, "notes_on_the_results": {"notes": ["The bands are r²SCAN's, corrected by a fit to HSE06's own levels at 38 k-points. Near the edges the fit misses a point that is left out of it by about 4 meV, on average.", "The bands have a gap of 1.94 eV, against a gap of 1.44 eV in r²SCAN with spin–orbit coupling.", "Within 0.3 eV of their top, the valence bands have maxima at Γ (one valley, shared by 2 bands).", "The highest power factor is sought among the dopings of 10¹⁷ to 10²¹ per cm³ that give the coefficient the carriers' own sign, and leave the Fermi level within 0.5 eV of the gap. At 600 and 900 K it is still rising at one of those limits. At 600 K its coefficient is under 100 μV/K in size, so the carriers' own conduction of heat would leave a poor thermoelectric."], "on_the_method": {"known_error": "In our only tests with gaps over 1 eV in r²SCAN, on three oxides and TiCoSb, whose gaps reach 2.2 eV, it fell short of all 14 measured coefficients, typically by a third."}}, "run_times": {"this_property": ["r²SCAN single point, 2 runs (12 atoms): 18 s (36 k-points) and 55 s (135 k-points) on 4 vCPUs (Intel Xeon 6975P-C).", "r²SCAN single point with band energies, 2 runs (12 atoms, 36 k-points): 36 s (bands at 11 k-points) and 59 s (bands at 64 k-points) on 4 vCPUs (Intel Xeon).", "r²SCAN+SOC single point with band energies, 6 runs (12 atoms, 36 k-points): from 28 s (bands at 8 k-points) to 61 s (bands at 63 k-points) on 16 vCPUs (AMD EPYC), summing to 5.0 min.", "Gaussian-process model of a hybrid's correction to the bands, 3 runs: 1 to 2 s each on 4 vCPUs (AMD EPYC), summing to 4 s.", "HSE06+SOC single point with band energies, 4 runs (12 atoms, 18 k-points, light settings): from 2.3 min to 4.6 min (both of those: bands at 9 k-points) on 32 vCPUs (AMD EPYC), summing to 13 min.", "BoltzTraP2, band interpolation and Boltzmann transport (12 atoms, 12 bands, 203 irreducible k-points): 18 s on 4 vCPUs (AMD EPYC).", "BoltzTraP2, band interpolation and search for valleys (12 atoms, 12 bands, 203 irreducible k-points): 11 s on 4 vCPUs (AMD EPYC).", "Together these used 8.6 vCPU-hours."]}}